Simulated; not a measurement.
{"formula": "Ba2ZrTiO6", "space_group": "Fm-3m", "property": "surface energy and band edges", "of": {"face": "(1 0 0)", "terminations": ["Ba2O2, with ZrTiO4 at 2.05 Å beneath it as cut", "ZrTiO4, with Ba2O2 at 2.05 Å beneath it as cut"]}, "method": {"name": "r²SCAN on a slab, with HSE06 for the band edges that are marked so", "program": "dft", "known_error": "In our tests on ten faces, ionisation energies were on average 0.4 eV off in HSE06 and 0.8 in r²SCAN, and up to 1.1 and 1.7 too low (MgO), and seven faces' affinities 0.3 and 0.4 eV off on average, and up to 0.9 and 1.2; the surface energy is untested."}, "notes": ["The band edges are the crystal's own, and leave out the face's states in the gap, which either side may hold.", "The cut breaks 23.8 Ba–O (2.90 Å), 3.0 Ti–O (1.99 Å) and 3.0 Zr–O (2.11 Å) bonds per nm², for the two new faces together.", "The slab's two sides differ, so its energy and stress are their means, and any pair of numbers is in the order of the terminations.", "The slab is bare and stoichiometric. A learned potential (PET-OMat) chose its cut and starting positions, from which r²SCAN relaxed it, with its middle held. A reconstruction may have been missed.", "The remaining notes are on the crystal's structure and ground state.", "The gap in r²SCAN is typically 20 to 30% too narrow, by our tests."], "structure": {"cell": {"a": 8.191}, "sites": [["Ba", "8c", 0.25, 0.25, 0.25], ["Zr", "4a", 0, 0, 0], ["Ti", "4b", 0.5, 0.5, 0.5], ["O", "24e", 0.2573, 0, 0]], "relaxed_in": "r²SCAN", "starting_structure": "a calculated one from the Open Quantum Materials Database", "slab": {"atoms": 50, "thickness_A": 20.5, "surface_cell": {"a": 5.79, "b": 5.79, "gamma": 90.0}}}, "values": {"mean_surface_energy_J_per_m2": 1.15, "ionisation_energy_eV": [3.51, 6.34], "electron_affinity_eV": [0.7, 3.53], "ionisation_energy_hse06_eV": [4.17, 6.97], "electron_affinity_hse06_eV": [0.31, 3.11], "filled_surface_states_above_valence_top_eV": 1.06, "mean_tensile_surface_stress_averaged_over_directions_N_per_m": 2.1, "outer_atoms_move_out_from_slab_middle_A": [{"O": -0.03, "Ba": -0.12}, {"Zr": -0.07, "Ti": -0.17, "O": -0.05}]}, "ground_state": {"method": "r²SCAN", "program": "dft", "energy_above_hull_meV_per_atom": 1, "magnetic_order": "none"}, "run_times": {"this_property": ["The learned potential PET-OMat, first guess at the structure, which DFT may not use (10 atoms): 8 s on 4 vCPUs (AMD EPYC).", "The learned potential PET-OMat, screening and relaxations of candidate slabs, 3 runs (at most 128 atoms): from 42 s (1 face) to 5.2 min (8 faces) on 16 vCPUs (AMD EPYC), summing to 8.0 min.", "r²SCAN single point, 7 runs: from 9 s (10 atoms, 96 k-points) to 41 s (50 atoms, 16 k-points, cell with vacuum) on 4 vCPUs (AMD EPYC), summing to 2.5 min.", "r²SCAN single point, 9 runs (cell with vacuum): from 18 s (60 atoms, 4 k-points) to 58 s (120 atoms, 4 k-points) on 16 vCPUs (AMD EPYC), summing to 4.1 min.", "r²SCAN relaxation in a fixed cell, 8 runs (cell with vacuum): from 14 s (30 atoms, 9 k-points, 5 steps) to 2.1 min (120 atoms, 4 k-points, 11 steps) on 16 vCPUs (AMD EPYC), summing to 7.7 min.", "r²SCAN single point with band energies, 4 runs (cell with vacuum): from 31 s (50 atoms, 16 k-points, bands at 17 k-points) to 2.4 min (120 atoms, 4 k-points, bands at 14 k-points) on 16 vCPUs (AMD EPYC), summing to 5.2 min.", "r²SCAN single point with band energies (10 atoms, 4×4×4 k-mesh, bands at 1 k-point): 5 s on 4 vCPUs (AMD EPYC).", "HSE06 single point (10 atoms, 4×4×4 k-mesh): 9 s on 16 vCPUs (AMD EPYC).", "HSE06 single point, 3 runs (cell with vacuum): from 2.1 min (30 atoms, 9 k-points) to 78 min (60 atoms, 4 k-points) on 16 vCPUs, summing to 1.9 h.", "HSE06 single point (80 atoms, 4 k-points, cell with vacuum): 32 min on 32 vCPUs (AMD EPYC).", "Together these used 54 vCPU-hours.", "These runs were for 4 cuts of its faces together."]}}